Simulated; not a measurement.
{"formula": "Ru2TiSi", "space_group": "Fm-3m", "property": "surface energy and band edges", "of": {"face": "(1 0 0)", "terminations": ["2 Ru, with TiSi at 1.49 Å beneath it as cut", "TiSi, with 2 Ru at 1.49 Å beneath it as cut"]}, "method": {"name": "r²SCAN on a slab, with HSE06 for the band edges that are marked so", "program": "dft", "known_error": "We haven't tested such a face's values against measurement."}, "notes": ["The surface stress is rough: in our test on one face of a metal, it went from 0.8 to 1.9 N/m with the mesh and the thickness.", "The cut breaks 22.5 Ru–Si (2.58 Å), 22.5 Ru–Ti (2.58 Å), 11.3 Ru–Ru (2.98 Å) and 11.3 Ti–Si (2.98 Å) bonds per nm², for the two new faces together.", "The slab's two sides differ, so its energy and stress are their means, and any pair of numbers is in the order of the terminations.", "The slab is bare and stoichiometric. A learned potential (PET-OMat) chose its cut and starting positions, from which r²SCAN relaxed it, with its middle held. A reconstruction may have been missed.", "The remaining notes are on the crystal's structure and ground state.", "In an intermetallic compound, boride, carbide or silicide of a transition metal, the gap in r²SCAN can be too wide as well as too narrow."], "caution": "Some of these results are doubtful; see the notes after them.", "values": {"mean_surface_energy_J_per_m2": 3.23, "ionisation_energy_eV": null, "electron_affinity_eV": null, "mean_tensile_surface_stress_averaged_over_directions_N_per_m": 4.2, "outer_atoms_move_out_from_slab_middle_A": [{"Ru": -0.17}, {"Ti": 0.08, "Si": -0.06}]}, "structure": {"cell": {"a": 5.96}, "sites": [["Ru", "8c", 0.25, 0.25, 0.25], ["Ti", "4a", 0, 0, 0], ["Si", "4b", 0.5, 0.5, 0.5]], "relaxed_in": "r²SCAN", "starting_structure": "a calculated one from the Materials Cloud three-dimensional crystals database, as copied in the data set Massive Atomic Diversity", "slab": {"atoms": 28, "thickness_A": 20.9, "surface_cell": {"a": 4.21, "b": 4.21, "gamma": 90.0}}}, "ground_state": {"method": "r²SCAN", "program": "dft", "energy_above_hull_meV_per_atom": 0, "magnetic_order": "none"}, "notes_on_the_results": {"notes": ["Once relaxed, the slab seems to have an electric field inside, which tilts its levels from one face to the other. So its levels are unreliable, and aren't given as values.", "The slab has no gap, because its faces have states of their own or charge passes between them. Moments or a larger reconstruction could open a gap and lower the energy.", "Another cut of this face gives 3.09 J/m²."]}, "run_times": {"this_property": ["The learned potential PET-OMat, first guess at the structure, which DFT may not use (4 atoms): 10 s on 4 vCPUs (AMD EPYC).", "The learned potential PET-OMat, screening and relaxations of candidate slabs, 3 runs (at most 128 atoms): from 26 s (1 face) to 60 s (7 faces) on 16 vCPUs (AMD EPYC), summing to 1.9 min.", "r²SCAN relaxation in a fixed cell, 15 runs (cell with vacuum): from 13 s (20 atoms, 81 k-points, 3 steps) to 82 s (56 atoms, 49 k-points, 4 steps) on 16 vCPUs (AMD EPYC), summing to 9.0 min.", "r²SCAN single point, 14 runs: from 16 s (40 atoms, 15 k-points, cell with vacuum) to 1.7 min (56 atoms, 104 k-points, cell with vacuum) on 16 vCPUs (AMD EPYC), summing to 11 min.", "r²SCAN single point, 12 runs: from 8 s (4 atoms, 588 k-points) to 55 s (28 atoms, 49 k-points, cell with vacuum) on 4 vCPUs (AMD EPYC), summing to 6.2 min.", "HSE06 single point with band energies (4 atoms, 7×7×7 k-mesh, bands at 1 k-point): 8 s on 16 vCPUs (AMD EPYC).", "r²SCAN single point with band energies (4 atoms, 7×7×7 k-mesh, bands at 1 k-point): 5 s on 4 vCPUs (AMD EPYC).", "HSE06 single point, 5 runs (cell with vacuum): from 2.2 min (20 atoms, 25 k-points) to 44 min (40 atoms, 16 k-points) on 16 vCPUs (AMD EPYC), summing to 76 min.", "Together these used 27 vCPU-hours.", "These runs were for 5 cuts of its faces together."]}}